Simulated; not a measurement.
{"property": "adsorption energy", "adsorbate": "Hf(NMe2)4", "adsorbate_name": "tetrakis(dimethylamido)hafnium", "adsorbate_formula": "C8H24HfN4", "surface": "bare NiO(100)", "series": ["Adsorption of Hf(NMe2)4 on bare oxides, changing the oxide"], "definition": "The energy of the slab with one adsorbate, less those of the relaxed clean slab and the free adsorbate, so that a negative one means binding. It has no zero-point, thermal or spin–orbit term.", "method": "Plane-wave PAW DFT, with a dipole correction and Gaussian smearing of 0.01 eV, extrapolated to none. r²SCAN+rVV10 relaxed the slabs at a cutoff of 570 eV with the Γ point. rev-vdW-DF2, RPBE-D3 and HSE06-D3 are self-consistent single points on those structures, at 510 eV. D3 is the dftd3 library's, with zero damping for RPBE and Becke–Johnson damping for HSE06. The free adsorbate is in a box, at Γ, relaxed from a conformer that the learned potential OrbMol chose. The DFT code's cutoffs are the middle of a smooth edge, and its single points have its search for lower electronic states. Its runs with the adsorbate are spin-polarised, with a free moment.", "slab": "The slab was cut from the bulk crystal, with 3 planes, of which the lowest is held. Its (111) planes of Ni have opposed moments, and the lattice is cubic, at that state's relaxed volume. Its back is bare and relaxed. Its cell has 48 Ni and 48 O, and one adsorbate on one side, which is 0.73 per nm².", "search": "The learned potential PET-MAD with D3, the learned potential PET-OMat with D3 and another learned potential proposed poses from 320 starts and 96 further moves. DFT took a few steps in 10 trials, and went on to relax 3. The search was for the whole molecule, and didn't look for its reactions, whose products may lie much lower. Starts were put in contact, so a barrier may lie between the gas and a structure here.", "known_errors": "Against 25 measured energies of small molecules on bare MgO, TiO₂ and ZnO, r²SCAN+rVV10 passed our check. It missed them by 0.12 eV on average (20% of their mean), always binding too strongly, and changes between like cases by 0.08 eV (23%). The other methods' errors in the energies were 9% in rev-vdW-DF2, 17% in RPBE-D3, 24% in HSE06-D3 and 19% in ωB97M-V. None of those adsorbates had Hf, so this case counts as unchecked. In 76 adsorptions of molecules on silicon and, less often, its oxide and nitride, mostly weak ones, the mean differences from our values corrected to CCSD(T) were 8% (0.05 eV) for r²SCAN+rVV10, 10% for rev-vdW-DF2, 12% for ωB97M-V, 15% for RPBE-D3 and 17% for HSE06-D3. In 70 random cases, two searches that were at least as thorough as this one differed by over 0.05 eV in five (by up to 1.2 eV, or about 50%), and in a sixth only one of them found a minimum with the molecule whole. So a lower structure is missed in a few per cent or more. In 25 cases, 1.3 to 2 times the area moved the energy by 0.02 eV on average (1%), and 0.19 at most. In 27 cases on nine crystalline faces, a slab half as thick again moved it by 0.01 eV on average (1%) and 0.08 at most, but on rutile TiO₂(110) the thickness moved it by up to 0.3 eV (12%).", "notes": ["No Hubbard U is applied to Ni."], "adsorption_energy_eV": {"r²SCAN+rVV10": -3.35, "rev-vdW-DF2": -3.04, "RPBE-D3": -3.11, "HSE06-D3": -3.01}, "agreement": "The 4 functionals agree on the sign. They span 0.34 eV, or 10% of r²SCAN+rVV10's value.", "log10_of_the_desorption_rate_per_s": {"about": "Only an estimate, which takes the binding energy for the barrier. Its prefactor of 1e16 per second is assumed, and could be off by two or three powers of ten. Each 0.1 eV of error in the energy is about another, and r²SCAN+rVV10 mostly binds too strongly, so the true rate is probably higher, and may lie outside the range. A reaction may come first.", "150 °C": {"r²SCAN+rVV10": -24, "range_over_the_functionals": [-24, -20]}, "300 °C": {"r²SCAN+rVV10": -13, "range_over_the_functionals": [-13, -10]}}, "in_r²SCAN+rVV10": {"geometry": {"about": "A bond here is a distance within 0.4 Å of the sum of two covalent radii, or 0.3 Å with H.", "binding": "Its Hf is bonded to 1 Ni and 1 O of the surface; 3 of its N are each bonded to 1 Ni of the surface.", "bonds_to_the_surface": {"adsorbate Hf (which had bonds to 4 N) to surface O (which had bonds to 5 Ni)": {"ang": [2.18], "bond_index_ICOBI": [0.55]}, "adsorbate Hf (which had bonds to 4 N) to surface Ni (which had bonds to 5 O)": {"ang": [2.79], "bond_index_ICOBI": [0.12]}, "adsorbate N (which had bonds to 2 C and 1 Hf) to surface Ni (which had bonds to 5 O)": {"ang": [2.08, 2.1, 2.2], "bond_index_ICOBI": [0.29, 0.29, 0.22]}}, "height_of_its_lowest_N_over_the_outermost_Ni_and_O_ang": 2.24, "its_most_changed_bonds_free_and_adsorbed_ang": {"Hf–N": [[2.034, 2.178], [2.034, 2.172], [2.034, 2.085], [2.035, 2.084]], "C–N": [[1.445, 1.465], [1.445, 1.462], [1.445, 1.46], [1.449, 1.463]], "C–H": [[1.1, 1.086], [1.096, 1.088], [1.1, 1.092], [1.096, 1.103]]}, "largest_move_in_the_slab_but_for_H_ang": {"O": 0.27}, "shortest_distance_to_its_periodic_images_ang": 4.17}, "parts_of_the_energy_eV": {"straining_the_slab": 0.7, "straining_the_adsorbate": 1.63, "between_its_periodic_images_without_the_slab": -0.02, "joining_the_two_in_those_shapes": -5.66}, "rVV10's_term_within_the_whole_eV": -1.22, "bader_charges_e": {"net_on_the_adsorbate's_atoms": 0.21, "at_its_closest_bonds_before_and_after": {"surface O (which had bonds to 5 Ni)": [-1.25, -1.31], "adsorbate Hf (which had bonds to 4 N)": [2.4, 2.46], "adsorbate N (which had bonds to 2 C and 1 Hf)": [-1.27, -1.2], "surface Ni (which had bonds to 5 O)": [1.25, 1.19]}}, "dipole_of_the_free_adsorbate_debye": 0.01, "shift_of_the_vacuum_level_on_adsorption_eV": -0.62, "moments_muB": {"free_adsorbate": 0.0, "clean_slab": 0.0, "slab_with_the_adsorbate": 0.0, "of_which_on_the_adsorbate_by_hirshfeld": -0.02, "sum_of_the_slab's_atoms'_sizes_clean_and_covered": [77.9, 77.8]}, "other_relaxed_structures": [{"binding": "Its Hf is bonded to 1 O of the surface; 2 of its N are each bonded to 1 Ni of the surface.", "closest_bonds": ["adsorbate Hf (which had bonds to 4 N) to surface O (which had bonds to 5 Ni), 2.05 Å", "adsorbate N (which had bonds to 2 C and 1 Hf) to surface Ni (which had bonds to 5 O), 2.06 Å"], "energy_from_the_same_zero_eV": -3.16}], "structure": {"about": "In Å, from the slab's nearest atom, with z along the outward normal.", "cell_ang": [[11.737, 0.0, 0.0], [0.0, 11.737, 0.0], [0.0, 0.0, 28.0]], "adsorbate": ["Hf -1.09 -1.99 2.19", "C -4.29 -2.05 2.51", "N -3.11 -2.79 2.08", "C -3.17 -4.11 2.72", "H -5.21 -2.50 2.10", "H -4.39 -2.07 3.60", "H -4.26 -1.01 2.16", "H -3.13 -4.02 3.82", "H -2.35 -4.74 2.39", "H -4.10 -4.62 2.43", "C 0.96 0.42 2.77", "N -0.26 0.02 2.07", "C -1.34 0.89 2.54", "H 0.92 0.18 3.84", "H 1.83 -0.07 2.33", "H 1.13 1.50 2.66", "H -2.32 0.55 2.19", "H -1.23 1.92 2.15", "H -1.36 0.93 3.63", "C -2.22 -1.17 5.01", "N -1.22 -1.91 4.27", "C -0.35 -2.58 5.22", "H -2.89 -0.63 4.35", "H -1.76 -0.44 5.70", "H -2.84 -1.85 5.63", "H 0.41 -3.18 4.71", "H 0.17 -1.87 5.87", "H -0.92 -3.26 5.87", "C 0.28 -4.84 2.41", "N 0.42 -3.42 2.08", "C 1.77 -3.00 2.43", "H 0.21 -4.99 3.50", "H -0.62 -5.26 1.95", "H 1.15 -5.40 2.05", "H 1.98 -3.17 3.50", "H 2.52 -3.60 1.88", "H 1.94 -1.95 2.20"], "nearest_atoms_of_the_slab": ["Ni 0.00 0.00 0.00", "Ni -3.01 -3.01 0.00", "O -1.48 -1.54 0.09", "Ni 0.11 -3.10 -0.07", "Ni 2.95 -3.00 -0.21", "Ni 0.01 -5.95 -0.22", "O -1.46 -4.49 -0.16", "O 1.50 -1.53 -0.17", "Ni -5.87 -2.99 -0.21", "O -1.51 1.44 -0.24", "O -4.43 -1.48 -0.24", "O 1.53 -4.52 -0.27", "Ni -2.97 -0.02 -0.22", "O -4.44 -4.49 -0.19", "Ni 2.93 -0.06 -0.20", "Ni -0.01 2.88 -0.21", "O 1.48 1.44 -0.19", "Ni -2.95 -5.93 -0.20", "O 4.41 -4.47 -0.17", "Ni 2.96 -5.95 -0.22", "O 1.47 -7.41 -0.17", "Ni -5.89 -0.05 -0.21", "Ni -2.95 2.89 -0.21", "O -1.47 -7.40 -0.17", "O -7.34 -1.52 -0.17", "O -4.41 1.41 -0.18", "Ni -5.87 -5.93 -0.20", "Ni 2.93 2.87 -0.20"]}}, "orbital_levels_from_the_vacuum_eV": {"about": "A thin slab's edges differ from a thick crystal's, and may be those of either face. An empty level within 1.2 eV of the vacuum is left out.", "r²SCAN+rVV10": {"clean_slab_over_the_whole_zone": {"highest_filled": -4.78, "lowest_empty": -2.9}, "free_adsorbate": {"highest_filled": -4.74}, "with_the_adsorbate_on_the_mesh": {"highest_filled": -4.11, "lowest_empty": -2.4, "shares_of_those_on_the_adsorbate": [0.01, 0.08]}}, "HSE06": {"clean_slab_over_the_whole_zone": {"highest_filled": -5.59, "lowest_empty": -2.0}, "free_adsorbate": {"highest_filled": -5.38}, "with_the_adsorbate_on_the_mesh": {"highest_filled": -5.1, "lowest_empty": -1.51, "shares_of_those_on_the_adsorbate": [0.69, 0.16]}}}, "runs_below": "They are those on the slab with its adsorbate, and any that ran out of memory. The references' had like inputs, and are left out with their warnings. The first steps were stopped after six on purpose, which the DFT code can call a failure.", "run_times": ["run in the DFT code that needed more memory, 3 runs: 73 to 1,413 s each on 8 vCPUs (AMD EPYC, Intel Xeon).", "relaxations with a learned potential, and not DFT (133 atoms): 29 s on one shared H100.", "search for poses with the learned potential PET-MAD-S 1.6.0 and D3 (133 atoms): 2,295 s on 16 vCPUs (AMD EPYC).", "search for poses with the learned potential PET-OMat-S 1.0.0 and D3 (133 atoms): 1,835 s on 16 vCPUs (AMD EPYC).", "r²SCAN+rVV10 first steps from several poses in the DFT code, 3 runs (133 atoms): 405 to 1,006 s each on 8 vCPUs (AMD EPYC).", "r²SCAN+rVV10 relaxation, 3 runs (133 atoms): 229 to 795 s each on 8 vCPUs (AMD EPYC, Intel Xeon).", "r²SCAN+rVV10 single point, 3 runs (133 atoms): 393 to 672 s each on 8 vCPUs (AMD EPYC).", "rev-vdW-DF2 and RPBE single points (133 atoms): 893 s on 8 vCPUs (Intel Xeon).", "HSE06 single point (133 atoms): 1,191 s on 16 vCPUs (AMD EPYC)."]}